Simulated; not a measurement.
{"title": "A matched pair for the selective deposition of Ru: Ru(tmm)(CO)₃, with hexyne as the inhibitor, on Co(0001) and on SiO₂", "precursor": "Ru(tmm)(CO)₃ [tricarbonyl(trimethylenemethane)ruthenium]", "inhibitor": "hexyne [3-hexyne]", "co-reactant": "H₂ [hydrogen]", "series": ["Selective deposition: Ru(tmm)(CO)₃ [tricarbonyl(trimethylenemethane)ruthenium], after hexyne [3-hexyne], on two surfaces. The first is each member in turn, and the second is amorphous SiO₂ with 4.1 OH per nm²", "Selective deposition: Ru(tmm)(CO)₃ [tricarbonyl(trimethylenemethane)ruthenium], after each inhibitor, on two surfaces. The first is bare Co(0001), and the second is amorphous SiO₂ with 4.1 OH per nm²"], "method": "Plane-wave PAW DFT, on periodic slabs. Learned potentials quenched any glass and proposed the poses and paths, and r²SCAN+rVV10 refined the lowest, so it gives the structures, bond lengths and charges. The other functionals' energies are single points on those structures, with hybrids only where the slab has a gap. A lower pose or path may exist, and only a few sorts of first reaction were searched. On a layer those were up to three sorts at what is left of the surface, and one attack on the inhibitor.", "known_errors": "Such calculations failed our test of whether they predict a measured selectivity. A kinetic rule, which we fixed beforehand, turned their energies into a call of growth on one surface, on the other, or with no selectivity. It was right for 22 of 50 published cases (44%), where always saying “no selectivity” is right for 25. Of the 25 selective cases it got 6 and had 3 backwards, and it called 9 of the other 25 selective. Where all the functionals agreed it was right for 19 of 38. On 24 further cases it got 11, as does that same guess. This tests the slabs, the energies and that rule together, and says nothing of any one energy's accuracy. The simpler comparisons of rates that are given here weren't tested themselves, and neither they nor the methods' agreement should be read as a forecast of whether or where a film grows. Each surface is one small, ideal patch, which is taken to stay as it is. A rate is that of the most reactive site that was found, however scarce, so a face with few such sites can seem as reactive as one with many. Steps, grain boundaries, dirt, later reactions, the precursor's decomposition in the gas and the growth of nuclei are left out, so a ratio of first steps' rates isn't a film's selectivity. This method's transition states missed our check against measurements: r²SCAN+rVV10 put 18 of 19, mostly of small molecules on silicon and metals, lower against the gas than experiments do, and was off by 0.38 eV on average (76% of their mean size, or 3.7 decades in a rate at 250 °C), and rev-vdW-DF2 by 0.30 eV (59%). A second check judged r²SCAN+rVV10's mean errors by pass marks that we fixed beforehand. Its measurements are mostly of small molecules, and its desorptions mostly of weakly bound ones, near 200 K. The 55 free-energy barriers to desorption from metals were 22% off, mostly too high, which passes, but is no better than guessing one value for all (rev-vdW-DF2 was 30% off, mostly too low, and misses). Without Au and Ag r²SCAN+rVV10's error is 32%, which would miss. The 31 on bare oxides and graphite were 18% off, which passes (rev-vdW-DF2 was 29% off, and misses). The 20 prefactors of desorption were 1.5 decades off, mostly too high, which only just passes, but is no better than guessing one value for all. The 16 free-energy barriers to a first reaction on metals were 26% off, mostly too low, which misses (rev-vdW-DF2 was 26% off, mostly too low, and misses). The 14 free-energy barriers to a layer's decomposition on metals were 51% off, mostly too high, which misses, and is no better than guessing one value for all (rev-vdW-DF2 was 50% off, and misses). The worst was four times too high, in a perfect layer that left its fragments no free site, and 3 more layers gave no value. The 10 chances that a precursor reacts at a collision were 4.2 decades off, too high in 8, which misses, and is no better than guessing one value for all (rev-vdW-DF2 was 4.0 decades off, too high in 8, and misses). About half of those references are our estimates from the dose that saturates a face, whereas the calculation is for its best site. The 12 chances that H₂ or CH₄ reacts at a collision with a metal were 1.6 decades off, too high in 12, which passes (rev-vdW-DF2 was 1.0 decades off, too high in 10, and passes). The 43 full layers' densities were 27% off, which misses. On metals the outcome was right for 42 of 43 molecules that react on heating, and 18 of 27 that leave whole, which misses. Another 5 of its slowest cases hadn't ended. No rate was checked for a precursor of Mo, Ru or Hf, on a native oxide, or for any precursor on a layer. The SiO₂ slab isn't in its lowest form. The values here count from the slab as it was prepared, unless they say otherwise.", "definitions": "Energies are electronic ones, in eV, with no zero-point term. A binding energy, a top and a reaction energy count from the surface and the molecule apart, and are negative where they lie lower. A reaction's top is its highest saddle, or what stands in for one, and its products may lie higher still. Its barrier is that top above the whole molecule's bound state, as it's given. No barrier was searched between that state and the gas or a path's start, so the desorption barrier is taken as the binding's size. A reaction's values are those of the site where its path was followed, and its product may lie lower at another. A table of the fastest reaction's rates takes each method's own fastest at each temperature. But on a layer each reaction's way in from the gas was followed too, and gives the top where it's the harder step. A layer's loss counts from the intact layer, with any co-reactant apart. It's that of one of the better-held molecules, so a weaker one may go sooner, and the last ones later. A method that has no value for it is given r²SCAN+rVV10's in the fates. Those and the uptakes are a freshly dosed layer's, before any co-reactant. A star marks what is bound to the surface, and ·H a molecule or ligand that has taken up a hydrogen.", "rates": {"about": "Rates are by transition-state theory, from each named method's energies on r²SCAN+rVV10's structures, with a value for each temperature. The spread is the range of the methods' logarithms. rev-vdW-DF2 and optB88-vdW are close kin, so their agreement shows little. Gases are ideal, with their translation, rigid rotation, symmetry number and spin. Calculated vibrations are r²SCAN+rVV10's harmonic ones, of the whole molecule and of the surface's light atoms that it engages. A small imaginary one counts as real, and any under 50 cm⁻¹ is raised to that. Estimated vibrations come from a rule of ours, which turns a gas's rigid motions into soft vibrations and is fitted to calculated ones, so their prefactors are only typical ones. On 919 calculated states, most of them outside that fit, it misses the free energy's thermal part by 12% on average (about 13-fold in a rate at 280 °C), and by far more with bulky ligands, so it's shifted to match a like calculated state where there is one. For a bulky precursor that is bonded or reacting on an insulator's layer, that shift instead comes from fits of ours to how tightly its structure is held, made on about 4,000 calculated states. With each face left out in turn, they miss those states' thermal part by 5% on average (about threefold in a rate at 250 °C). They're less sure in the most crowded states, and at a top that is no saddle. On a conductor's layer the same fits are used, and are less sure, since they were made on insulators. They're corrected there by half of their mean miss on the clean face, for that precursor or else for others. Every site is taken to cover 0.2 nm², to match the calculated one, to ignore its neighbours and to trap each molecule that strikes it while it's empty. Desorption follows from that by detailed balance. “At once” marks a constant over kT/h, about 10¹³ s⁻¹, where this theory fails and no spread is given. A reaction's rate is how fast an unreacted site is converted for good, if that were its only reaction. A product can fall back until its by-product leaves, or until a further step uses it up, which is assumed to take a second. Only the time that a site spends unreacted is counted, so a rate can exceed that step's. A layer's group that leaves as a molecule counts as lost only once it's in the gas. An H atom that splits off an arriving molecule on a metal is assumed not to return. The rate includes the wait for a molecule, so it can't exceed the collisions, and methods that all reach that limit may still differ on the barrier. Tunnelling, other conformers and a weakly bound molecule's free gliding are left out, so the spread isn't the whole error. These are single steps on an ideal face, and not rates of growth.", "celsius": [150, 250, 350], "pressures_Pa": {"precursor": 10, "inhibitor": 100, "co-reactant": 100}}, "surfaces": {"Co(0001)": {"is": "bare Co(0001)", "work_function_eV": {"r²SCAN+rVV10": 5.11}}, "SiO₂": {"is": "amorphous SiO₂ with 4.1 OH per nm²", "note": "This is one patch of 1.5 nm² of one glass, whose sites differ from each other and from other patches'. It has strained small rings, and hollows about 5 Å deep.", "its_form_here": "These are the values of another form of the surface, 0.02 eV below the prepared one in r²SCAN+rVV10, to which it relaxed once a molecule was taken off.", "slab's_band_edges_from_the_vacuum_eV": {"r²SCAN+rVV10": {"highest_filled": -7.92, "lowest_empty": -1.73}, "HSE06-D3(BJ)": {"highest_filled": -8.86, "lowest_empty": -1.55}}}}, "precursor_on_the_clean_surfaces": {"Co(0001)": {"cell": "0.84 nm², 64 atoms before the gas, 3×3 k-points and 540 eV", "doubts": ["Some of these results are doubtful; see the notes after them."], "whole_molecule": {"shortest_distances_Å": {"its C to the face's Co": 1.92, "its Ru to the face's Co": 2.51}, "its_most_stretched_bond": "Ru–C, by 59%", "bader_charge_of_the_bound_molecule_e": -1.23, "binding_energy_eV": {"r²SCAN+rVV10": -3.01, "rev-vdW-DF2": -2.68, "optB88-vdW": -2.54, "spread": "0.47 eV (16%)"}, "vibrations": "calculated", "desorption": {"log10_prefactor_per_second_at_250_C": 18.6, "log10_rate_constant_per_second": {"r²SCAN+rVV10": [-17.8, -10.9, -6.1], "rev-vdW-DF2": [-13.8, -7.6, -3.4], "optB88-vdW": [-12.2, -6.3, -2.3], "spread": [5.6, 4.6, 3.8]}}}, "fastest_reaction_by_r²SCAN+rVV10_at_250_C": {"equation": "Ru(tmm)(CO)₃ → C₇H₅O₃Ru* + H*, by C–H scission", "doubts": ["Some of these results are doubtful; see the notes after them."], "sort": "scission of one of its C–H bonds", "lengths_at_its_top_Å": {"C–H, parting": 1.73}, "bader_charge_of_the_gas's_atoms_at_its_end_e": -1.85, "barrier_eV": {"r²SCAN+rVV10": 0.63, "rev-vdW-DF2": 0.49, "optB88-vdW": 0.58, "spread": "0.14 eV (22%)"}, "top_eV": {"r²SCAN+rVV10": -2.39, "rev-vdW-DF2": -2.19, "optB88-vdW": -1.97, "spread": "0.42 eV (18%)"}, "reaction_energy_eV": {"r²SCAN+rVV10": -2.9, "rev-vdW-DF2": -2.62, "optB88-vdW": -2.41, "spread": "0.49 eV (17%)"}, "vibrations": "calculated and estimated", "log10_prefactor_per_second_at_250_C": 13.3, "notes_on_the_results": {"doubts": ["By r²SCAN+rVV10 at 250 °C its H could return within a second, so its rate holds only if that H is carried off."]}}, "log10_rate_of_the_fastest_reaction_per_site_per_second": {"r²SCAN+rVV10": [4.2, 4.2, 4.1], "rev-vdW-DF2": [4.2, 4.2, 4.1], "optB88-vdW": [4.2, 4.2, 4.1], "spread": [0.0, 0.0, 0.0]}, "other_reactions": [{"equation": "Ru(tmm)(CO)₃ → Ru(tmm)(CO)₂* + CO*", "r²SCAN+rVV10": {"reaction_energy_eV": -3.2}, "notes_on_the_results": {"doubts": ["At 250 °C its product mostly falls back."]}}], "notes_on_the_results": {"doubts": ["The bound molecule has a bond far longer than in the gas (Ru–C, by 59%), so it's only loosely called whole. Its binding, and the barriers that count from it, are those of a molecule that has already opened or partly come apart."]}}, "SiO₂": {"cell": "1.45 nm², 101 atoms before the gas, 1×1 k-points and 540 eV", "whole_molecule": {"shortest_distances_Å": {"its O to the face's H": 2.04}, "bader_charge_of_the_bound_molecule_e": 0.04, "binding_energy_eV": {"r²SCAN+rVV10": -0.86, "rev-vdW-DF2": -0.73, "optB88-vdW": -1.06, "HSE06-D3(BJ)": -0.93, "ωB97M-V": -0.89, "spread": "0.33 eV (38%)"}, "vibrations": "calculated", "desorption": {"log10_prefactor_per_second_at_250_C": 17.6, "log10_rate_constant_per_second": {"r²SCAN+rVV10": [8.8, 10.5, 11.6], "rev-vdW-DF2": [10.3, 11.7, 12.7], "optB88-vdW": [6.3, 8.5, 9.9], "HSE06-D3(BJ)": [7.9, 9.8, 11.0], "ωB97M-V": [8.4, 10.2, 11.4], "spread": [4.0, 3.2, 2.8]}}}, "fastest_reaction_by_r²SCAN+rVV10_at_250_C": {"equation": "O–H* + Ru(tmm)(CO)₃ → O–Ru(CO)₃(tmm·H)*", "doubts": ["Some of these results are doubtful; see the notes after them."], "sort": "addition of the face's O–H to its tmm ligand and its Ru", "lengths_at_its_top_Å": {"O–H, parting": 1.51, "H–C, forming": 1.3, "Ru–O, forming": 3.41}, "bader_charge_of_the_gas's_atoms_at_its_end_e": 0.73, "barrier_eV": {"r²SCAN+rVV10": 1.03, "rev-vdW-DF2": 0.96, "optB88-vdW": 0.96, "HSE06-D3(BJ)": 1.05, "ωB97M-V": 1.02, "spread": "0.09 eV (9%)"}, "top_eV": {"r²SCAN+rVV10": 0.17, "rev-vdW-DF2": 0.24, "optB88-vdW": -0.1, "HSE06-D3(BJ)": 0.12, "ωB97M-V": 0.13, "spread": "0.34 eV (200%)"}, "reaction_energy_eV": {"r²SCAN+rVV10": -1.23, "rev-vdW-DF2": -1.05, "optB88-vdW": -1.39, "HSE06-D3(BJ)": -1.19, "ωB97M-V": -1.33, "spread": "0.34 eV (28%)"}, "vibrations": "calculated", "log10_prefactor_per_second_at_250_C": 12.0, "notes_on_the_results": {"doubts": ["By r²SCAN+rVV10 at 250 °C its product mostly falls back, so its rate rests on the assumed further step, and would be higher if that is quicker.", "Its reaction energy is that of a lower form of the product, to which no way was calculated."]}}, "log10_rate_of_the_fastest_reaction_per_site_per_second": {"r²SCAN+rVV10": [-3.4, -3.8, -5.5], "rev-vdW-DF2": [-4.3, -5.5, -6.9], "optB88-vdW": [-0.3, -2.2, -4.2], "HSE06-D3(BJ)": [-2.8, -4.1, -5.8], "ωB97M-V": [-3.0, -3.0, -4.6], "spread": [4.0, 3.3, 2.7]}, "other_reactions": [{"equation": "Ru(tmm)(CO)₃ → Ru(tmm)(CO)₂* + CO", "doubts": ["Some of these results are doubtful; see the notes after them."], "r²SCAN+rVV10": {"reaction_energy_with_the_by_product_in_the_gas_eV": 0.93}, "notes_on_the_results": {"doubts": ["Its saddle is very loose, or another motion's."]}}]}}, "inhibitor_on_the_clean_surfaces": {"Co(0001)": {"cell": "0.84 nm², 64 atoms before the gas, 3×3 k-points and 510 eV", "whole_molecule": {"shortest_distances_Å": {"its C to the face's Co": 2.03}, "its_most_stretched_bond": "C–C, by 15%", "bader_charge_of_the_bound_molecule_e": -0.76, "binding_energy_eV": {"r²SCAN+rVV10": -3.16, "rev-vdW-DF2": -2.91, "optB88-vdW": -2.82, "spread": "0.34 eV (11%)"}, "vibrations": "calculated", "desorption": {"log10_prefactor_per_second_at_250_C": 18.8, "log10_rate_constant_per_second": {"r²SCAN+rVV10": [-18.4, -11.2, -6.4], "rev-vdW-DF2": [-15.4, -8.9, -4.4], "optB88-vdW": [-14.3, -8.0, -3.7], "spread": [4.1, 3.2, 2.7]}}}, "fastest_reaction_by_r²SCAN+rVV10_at_250_C": {"equation": "hexyne → C₆H₉* + H*, by C–H scission", "doubts": ["Some of these results are doubtful; see the notes after them."], "sort": "scission of one of its C–H bonds", "lengths_at_its_top_Å": {"C–H, parting": 1.59}, "bader_charge_of_the_gas's_atoms_at_its_end_e": -1.15, "barrier_eV": {"r²SCAN+rVV10": 0.64, "rev-vdW-DF2": 0.52, "optB88-vdW": 0.62, "spread": "0.12 eV (19%)"}, "top_eV": {"r²SCAN+rVV10": -2.52, "rev-vdW-DF2": -2.39, "optB88-vdW": -2.2, "spread": "0.32 eV (13%)"}, "reaction_energy_eV": {"r²SCAN+rVV10": -2.97, "rev-vdW-DF2": -2.77, "optB88-vdW": -2.61, "spread": "0.36 eV (12%)"}, "vibrations": "calculated", "log10_prefactor_per_second_at_250_C": 13.4, "notes_on_the_results": {"doubts": ["By r²SCAN+rVV10 at 250 °C its H could return within a second, so its rate holds only if that H is carried off.", "Its reaction energy is that of a lower form of the product, to which no way was calculated."]}}, "log10_rate_of_the_fastest_reaction_per_site_per_second": {"r²SCAN+rVV10": [5.4, 5.4, 5.4], "rev-vdW-DF2": [5.5, 5.4, 5.4], "optB88-vdW": [5.4, 5.4, 5.4], "spread": [0.1, 0.0, 0.0]}}}, "inhibitor_layers": {"Co(0001)": {"form": "a layer of C₆H₉ from hexyne, held by C–Co bonds (hexyne → C₆H₉* + ½ H₂)", "molecules_in_the_cell": 5, "molecules_per_nm2": 3.4, "height_Å": 5.0, "bonds_to_the_face": {"C–Co": {"for_each_molecule": 7.0, "mean_Å": 2.06}}, "share_of_the_face_hidden_from_above": 0.96, "widest_opening_from_above_Å": 1.3, "widest_opening_with_one_missing_Å": 3.6, "energy_of_adding_the_first_eV": {"r²SCAN+rVV10": -2.38, "rev-vdW-DF2": -2.32, "optB88-vdW": -2.21, "spread": "0.17 eV (7%)"}}, "SiO₂": {"form": "a layer of C₆H₁₁ from hexyne, held by C–O bonds, in place of some of the face's H (hexyne + H* → C₆H₁₁*)", "doubts": ["Some of these results are doubtful; see the notes after them."], "molecules_in_the_cell": 5, "molecules_per_nm2": 3.4, "height_Å": 4.4, "bonds_to_the_face": {"C–O": {"for_each_molecule": 1.0, "mean_Å": 1.39}}, "share_of_the_face_hidden_from_above": 0.94, "widest_opening_from_above_Å": 1.2, "widest_opening_with_one_missing_Å": 4.1, "face's_protons_left_in_the_cell": {"O–H": 1}, "energy_of_adding_the_first_eV": {"r²SCAN+rVV10": -1.68, "rev-vdW-DF2": -1.61, "optB88-vdW": -1.79, "HSE06-D3(BJ)": -1.78, "ωB97M-V": -1.64, "spread": "0.18 eV (11%)"}, "notes_on_the_results": {"doubts": ["By r²SCAN+rVV10 this form wouldn't be taken up in 100 s at 100 Pa and then stay for a second, between 100 and 300 °C, so the layer may not form.", "The layer with a hole lies 0.3 eV above the best packing of as many molecules, and one of its face's atoms is 1.6 Å from its place on the clean face. So the hole may be more reactive than a site that was never filled."]}}}, "precursor_on_a_full_layer": {"Co(0001)": {"not_searched": ["No attack on the inhibitor was searched, since none of the usual sorts suits it and this precursor."], "whole_molecule": {"shortest_distances_Å": {"its C to an inhibitor's H": 2.7}, "height_of_its_Ru_above_the_undisturbed_layer's_highest_heavy_atom_Å": 2.7, "bader_charge_of_the_bound_molecule_e": -0.02, "binding_energy_eV": {"r²SCAN+rVV10": -0.51, "rev-vdW-DF2": -0.41, "optB88-vdW": -0.62, "spread": "0.21 eV (41%)"}, "vibrations": "estimated", "desorption": {"log10_rate_constant_per_second": {"r²SCAN+rVV10": [12.8, "at once", "at once"], "rev-vdW-DF2": ["at once", "at once", "at once"], "optB88-vdW": [11.5, 12.6, "at once"]}}}, "fastest_reaction_by_r²SCAN+rVV10_at_250_C": {"equation": "Ru(tmm)(CO)₃ → C₇H₅O₃Ru* + H*, by C–H scission", "doubts": ["Some of these results are doubtful; see the notes after them."], "sort": "scission of one of its C–H bonds", "lengths_at_its_top_Å": {"C–H, parting": 1.62}, "barrier_eV": {"r²SCAN+rVV10": 2.57, "rev-vdW-DF2": 2.58, "optB88-vdW": 2.7, "spread": "0.13 eV (5%)"}, "top_eV": {"r²SCAN+rVV10": 2.06, "rev-vdW-DF2": 2.17, "optB88-vdW": 2.07, "spread": "0.11 eV (5%)"}, "reaction_energy_eV": {"r²SCAN+rVV10": 1.57, "rev-vdW-DF2": 1.67, "optB88-vdW": 1.56, "spread": "0.11 eV (7%)"}, "vibrations": "estimated", "log10_prefactor_per_second_at_250_C": 11.5, "notes_on_the_results": {"doubts": ["By r²SCAN+rVV10 at 250 °C its H could return within a second, so its rate holds only if that H is carried off."]}}, "log10_rate_of_the_fastest_reaction_per_site_per_second": {"r²SCAN+rVV10": [-25.1, -20.8, -17.7], "rev-vdW-DF2": [-27.0, -22.3, -19.0], "optB88-vdW": [-23.8, -19.7, -16.8], "spread": [3.2, 2.6, 2.2]}}, "SiO₂": "It wasn't calculated, since this layer isn't shown to stay at any of these temperatures, by any of the methods."}, "precursor_on_a_layer_with_one_molecule_missing": {"Co(0001)": {"not_searched": ["No attack on the inhibitor was searched, since none of the usual sorts suits it and this precursor.", "The products of scission of its Ru–CO bond didn't keep their bonds as DFT relaxed them."], "whole_molecule": {"shortest_distances_Å": {"its C to the face's Co": 1.82}, "height_of_its_Ru_above_the_undisturbed_layer's_highest_heavy_atom_Å": -1.8, "bader_charge_of_the_bound_molecule_e": -1.74, "binding_energy_eV": {"r²SCAN+rVV10": -0.82, "rev-vdW-DF2": -0.74, "optB88-vdW": -0.71, "spread": "0.11 eV (13%)"}, "vibrations": "estimated", "desorption": {"log10_prefactor_per_second_at_250_C": 20.3, "log10_rate_constant_per_second": {"r²SCAN+rVV10": [11.1, 12.8, "at once"], "rev-vdW-DF2": [12.0, "at once", "at once"], "optB88-vdW": [12.3, "at once", "at once"], "spread": [1.2, null, null]}}}, "fastest_reaction_by_r²SCAN+rVV10_at_250_C": {"equation": "Ru(tmm)(CO)₃ → C₇H₅O₃Ru* + H*, by C–H scission", "doubts": ["Some of these results are doubtful; see the notes after them."], "sort": "scission of one of its C–H bonds", "lengths_at_its_top_Å": {"C–H, parting": 1.75}, "barrier_eV": {"r²SCAN+rVV10": 1.05, "rev-vdW-DF2": 0.94, "optB88-vdW": 0.8, "spread": "0.25 eV (24%)"}, "top_eV": {"r²SCAN+rVV10": 0.23, "rev-vdW-DF2": 0.2, "optB88-vdW": 0.09, "spread": "0.14 eV (61%)"}, "reaction_energy_eV": {"r²SCAN+rVV10": -0.45, "rev-vdW-DF2": -0.27, "optB88-vdW": -0.39, "spread": "0.18 eV (40%)"}, "vibrations": "estimated", "log10_prefactor_per_second_at_250_C": 15.1, "notes_on_the_results": {"doubts": ["By r²SCAN+rVV10 at 250 °C its H could return within a second, so its rate holds only if that H is carried off.", "Its saddle wasn't followed down to the reactants and the products.", "The search met a form of the layer that lies 0.15 eV below the one that it was given, and its energies count from that."]}}, "log10_rate_of_the_fastest_reaction_per_site_per_second": {"r²SCAN+rVV10": [-2.5, -2.3, -2.1], "rev-vdW-DF2": [-2.1, -2.0, -1.9], "optB88-vdW": [-0.8, -0.9, -1.0], "spread": [1.7, 1.4, 1.1]}, "notes_on_the_results": {"doubts": ["The search met a form of the layer that lies 0.15 eV below the one that it was given, and its energies count from that."]}}, "SiO₂": "It wasn't calculated, since this layer isn't shown to stay at any of these temperatures, by any of the methods."}, "comparison": {"about": "These are calculated steps on ideal slabs, and no forecast of whether or where a film grows, even where the methods agree. A rule that we built on such steps called 22 of 50 published cases of selective deposition rightly (44%), where always saying “no selectivity” gets 25. What follows comes from the same states as the rates above. The precursor's uptake is how often an empty site gains it for at least a second. Where the bound molecule stays that long, every collision is assumed to count, less any that a calculated saddle before that state turns back. Otherwise it's the collisions times the chance of its likeliest reaction that leaves its central atom there. It has a range where a product can fall back or carry that atom off, or where the whole molecule, if it ignored its neighbours, would fill most sites but leaves within a second, as the further step that uses that state up takes a second or no time. Where r²SCAN+rVV10 has a by-product leave within that second, its calculated exit is the further step, and gives no range. By our own criterion the inhibitor stays where a lone molecule takes the layer's form within 100 s at 100 Pa, and then can't return to the gas within a second. A form that loses an H to a metal, or an acidic one to a bare metallic nitride's N or a metal's adsorbed O (whose hop to the metal is assumed), stays instead unless it's over 0.2 eV uphill in free energy, with that H adsorbed or gone as H₂ at 0.1 Pa, and always where we lack the H's energy. The layer is then taken to be complete, unless heat removes one of its molecules, or takes one over the top of a scission on a metal (other than a β hydrogen's), within a second, which may only thin it, and the precursor then has no rate. Nor has it where a form that wouldn't last crosses such a top, or loses one of two fragments other than H, sooner than it returns to the gas. Otherwise, where no form stays the surface is taken to be clean, though a few molecules may still break there, and where only another form does, whose layer wasn't calculated, the precursor has no rate. A layer is full by our own cut-off on what a further molecule gains, and a missing molecule's site is as it was before the inhibitor came. Further bonds, cross-links and reactions of a molecule's leftover ligands are left out, and only a few sorts of loss were searched. A form that has given off a by-product is assumed not to return, though on a hydroxylated oxide it might, by taking a neighbouring OH's proton.", "the_inhibitor's_fate": {"Co(0001)": {"note": "These leave out its decomposition, which has no calculated rate.", "r²SCAN+rVV10": ["stays unless it decomposes", "stays unless it decomposes", "stays unless it decomposes"], "rev-vdW-DF2": ["stays unless it decomposes", "stays unless it decomposes", "stays unless it decomposes"], "optB88-vdW": ["stays unless it decomposes", "stays unless it decomposes", "stays but may not fill its layer"]}, "SiO₂": {"r²SCAN+rVV10": ["reacts too slowly to stay", "reacts too slowly to stay", "reacts too slowly to stay"], "rev-vdW-DF2": ["reacts too slowly to stay", "reacts too slowly to stay", "reacts too slowly to stay"], "optB88-vdW": ["reacts too slowly to stay", "reacts too slowly to stay", "reacts too slowly to stay"], "HSE06-D3(BJ)": ["reacts too slowly to stay", "reacts too slowly to stay", "reacts too slowly to stay"], "ωB97M-V": ["reacts too slowly to stay", "reacts too slowly to stay", "reacts too slowly to stay"]}}, "log10_of_the_precursor's_uptake_on_Co(0001)_over_that_on_SiO₂": {"without the inhibitor": {"r²SCAN+rVV10": [7.6, 8.0, "7.0 to 9.6"], "rev-vdW-DF2": [8.5, "7.9 to 9.6", "7.5 to 11.0"], "optB88-vdW": [4.5, "4.7 to 6.4", "4.8 to 8.3"], "spread": [4.0, 3.3, 2.7]}}, "at_250_C": {"the inhibitor": "By r²SCAN+rVV10, on Co(0001) the inhibitor stays unless it decomposes, and on SiO₂ it reacts too slowly to stay. On Co(0001) no rate is given for the layer's loss by heat or H₂.", "without the inhibitor": "By r²SCAN+rVV10, on Co(0001) the precursor binds by 3.0 eV and stays, and is assumed to be taken up at every collision, which is an upper limit, as any barrier on its way in is left out. On Co(0001) its bound state already has a bond far longer than in the gas, and so is partly reacted. On SiO₂ the precursor is taken up by reacting (O–H* + Ru(tmm)(CO)₃ → O–Ru(CO)₃(tmm·H)*), at about 10^-4 s⁻¹. Its calculated uptake is at least tenfold faster on Co(0001) by all 3 methods."}}, "run_times": {"about": "Measured hours of all the calculations that this pair draws on, most of which other records share. A card is a GPU.", "programs": ["dft", "dft", "PET-MAD-S 1.6.0", "PET-OMat-S 1.0.0", "simple-dftd3 1.7"], "r²SCAN+rVV10": {"core_hours": 3111.42}, "rev-vdW-DF2": {"core_hours": 187.04}, "optB88-vdW": {"core_hours": 181.61}, "HSE06-D3(BJ)": {"core_hours": 1.45, "card_hours": 0.14}, "ωB97M-V": {"core_hours": 5.39, "card_hours": 0.28}, "searches, and other runs": {"core_hours": 624.38, "card_hours": 0.25}}}